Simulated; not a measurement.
{"formula": "SrAl2O4", "space_group": "P6_3", "property": "point defect", "of": {"defect": "interstitial Sr"}, "method": {"name": "HSE06 supercell at one k-point, with the atoms held where r²SCAN left them after a search in PBEsol, and corrected for its size", "program": "VASP 6.6.1, with our DFT code for the band gap and the permittivities, and pydefect 0.10.1 for the correction"}, "notes": ["Charges from +2 to 0 were calculated, in a supercell of 126 atoms whose images lie 12.2 Å apart. There, at one mean-value k-point, away from Γ, VASP relaxed six defect structures with PBEsol, and then, with r²SCAN, the best at each charge that the defect held. A relaxation stops, often at its first step in the second functional, once it is predicted to gain under 4 meV more in the first or 8 meV in the second, and that gain is counted. One that runs out of steps may have up to 50 meV left. The size correction (after Kumagai and Oba) uses a static permittivity of 10.0 to 10.1 by axis.", "Only its likeliest places were calculated, so a lower one may have been missed. Only the nearest neighbours are listed, so longer bonds may be left out.", "The remaining notes are on the crystal's structure and ground state.", "A real form can lie above another if it is made at high pressure or temperature. DFT can also misrank two forms, as r²SCAN puts rutile above anatase, and hcp Co above bcc.", "The gap in r²SCAN is typically 20 to 30% too narrow, by our tests."], "caution": "Some of these results are doubtful; see the notes after them.", "values": {"host_band_gap_eV": 5.83, "stable_charges": null, "transition_levels": [{"charges": "+2/+1", "above_valence_band_eV": null, "below_conduction_band_eV": null}, {"charges": "+1/0", "above_valence_band_eV": null, "below_conduction_band_eV": null}]}, "structure": {"cell": {"a": 8.905, "c": 8.401}, "sites": [["Sr", "2a", 0, 0, 0], ["Sr", "2b", "1/3", "2/3", 0.0163], ["Sr", "2b", "1/3", "2/3", 0.478], ["Al", "6c", 0.016, 0.3391, 0.3122], ["Al", "6c", 0.0201, 0.3364, 0.7045], ["O", "6c", 0.0935, 0.5514, 0.2397], ["O", "6c", 0.0948, 0.3677, 0.5079], ["O", "6c", 0.1113, 0.231, 0.2202], ["O", "6c", 0.2081, 0.418, 0.8214]], "relaxed_in": "r²SCAN", "starting_structure": "a calculated one from the Materials Project"}, "ground_state": {"method": "r²SCAN", "program": "our DFT code", "energy_above_hull_meV_per_atom": 7, "magnetic_order": "none"}, "notes_on_the_results": {"notes": ["VASP then ran HSE06 on two of the defect's structures and on the perfect cell, with the atoms held. Those are the states that were stable in r²SCAN or might become so, and the hybrid hasn't tested any other charge. The valence-band top is the perfect cell's highest level, moved by r²SCAN's step from its k-point to the true top, and the gap of 5.8 eV is HSE06's by our DFT code.", "As the Fermi level rises through the gap, the defect's charge seems to go from +2 to +1, then 0. (+2/+1) isn't settled: at a charge of +1, the search for a trapped electron found only one that has at most a quarter of its orbital on any one atom, and whose depth this method can't give. Such a carrier can still be a small polaron that one atom shares with its neighbours. By r²SCAN or r²SCAN+rVV10, with the self-interaction taken out, most that we examined had over two thirds of their orbital on seven atoms. (+1/0) isn't settled: at a charge of +1, the search for a trapped electron found only one that has at most a quarter of its orbital on any one atom, and whose depth this method can't give. It isn't known whether the defect can turn negative.", "Counting from the valence-band top, the study from r²SCAN's energies, in the same gap, has (+2/+1) not settled; (+1/0) not settled. Not all of that study's levels are settled.", "At a charge of +2, it has 6 O at 2.40 to 2.67 Å and 2 Al at 2.85 Å, and 2 O atoms have moved 0.5 to 0.7 Å off their sites.", "In HSE06 some of the charge is in a band at a charge of +1, so that state is left out.", "These further numbers aren't settled. A state at a charge of +1 isn't counted, since some of the charge is in a band. If it is counted, then by HSE06's own states, at +2 and +1, (+2/+1) lies 0.12 eV below the conduction-band bottom. The energy of an electron in a wide orbital depends on the cell. At its one k-point, the perfect crystal's lowest empty level lies 0.44 eV above the conduction-band bottom, and the electron gains up to 0.08 eV by exchange with itself.", "HSE06 often makes so wide a gap too narrow, by a few tenths of an eV or, in the widest, by over 2 eV, so levels may lie further from one edge or both than is given, and one just inside the true gap may be missed.", "The remaining notes are on the crystal's structure and ground state.", "The crystal lies 7 meV per atom above another structure of this formula, a measured one (COD 2002284) in space group P2_1."], "on_the_method": {"known_error": "This sort of defect wasn't checked systematically, but donors' levels deeper than 0.1 eV were 0.3 eV from measured ones on average, and anion vacancies' 0.5 eV."}}, "run_times": {"this_property": ["Our DFT code, r²SCAN single point (42 atoms, 3×3×3 k-mesh): 24 s on 4 vCPUs (AMD EPYC).", "Our DFT code, HSE06 single point (42 atoms, 3×3×3 k-mesh): 2.6 min on 16 vCPUs (AMD EPYC).", "Our DFT code, r²SCAN single point with band energies (42 atoms, 4×4×4 k-mesh, bands at 4 k-points): 15 s on 16 vCPUs (AMD EPYC).", "Our DFT code, r²SCAN DFPT Γ-point phonons, permittivity and Born charges with their ground state (42 atoms, 3×3×3 k-mesh, further k-points of its own for the field's response): 3.4 min on 16 vCPUs (AMD EPYC).", "pydefect, finite-size charge corrections, 12 runs: 2 to 4 s each on 4 vCPUs (AMD EPYC), summing to 36 s.", "Its runs, timed or not, include those on the perfect crystal, and the semilocal search for the defect's structures."]}}